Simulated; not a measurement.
{"formula": "CdC7H8P2O8N2·3H2O", "space_group": "P-1", "property": "a calculation that gave no result", "of": {"calculation": "the study of a defect", "settings": {"put": "vacancy", "on": "O", "light": true}}, "method": {"name": "the study of a defect, for the crystal as relaxed in r²SCAN+rVV10", "program": "VASP 6.6.1"}, "notes": ["The remaining notes are on the crystal's structure and ground state.", "The gap in r²SCAN+rVV10 is typically 20 to 30% too narrow, by our tests."], "structure": {"cell": {"a": 8.048, "b": 9.174, "c": 10.582, "alpha": 69.48, "beta": 70.54, "gamma": 70}, "sites": [["N", "2i", 0.0016, 0.3524, 0.3098], ["N", "2i", 0.2395, 0.6635, 0.4913], ["H", "2i", 0.0824, 0.8572, 0.6515], ["H", "2i", 0.0791, 0.4297, 0.2409], ["H", "2i", 0.1794, 0.487, 0.9393], ["H", "2i", 0.2242, 0.785, 0.4813], ["H", "2i", 0.2705, 0.1632, 0.9201], ["H", "2i", 0.26, 1.0039, 0.7069], ["H", "2i", 0.295, 0.2338, 0.4953], ["H", "2i", 0.3323, 0.947, 0.5714], ["H", "2i", 0.3789, 0.6238, 0.9807], ["H", "2i", 0.4452, 0.6843, 0.3129], ["H", "2i", 0.4564, 0.0482, 0.8722], ["H", "2i", 0.4818, 0.1356, 0.2908], ["H", "2i", 0.4981, 0.4003, 0.3058], ["H", "2i", 0.5229, 0.7215, 0.9293], ["Cd", "2i", 0.1804, 0.8752, 0.0834], ["C", "2i", 0.0197, 0.2061, 0.2769], ["C", "2i", 0.0271, 0.3173, 0.7037], ["C", "2i", 0.127, 0.5797, 0.5952], ["C", "2i", 0.148, 0.4182, 0.5962], ["C", "2i", 0.2818, 0.3561, 0.4931], ["C", "2i", 0.3687, 0.6017, 0.3903], ["C", "2i", 0.3948, 0.4474, 0.388], ["P", "2i", 0.0146, 0.7368, 0.8996], ["P", "2i", 0.2427, 0.0657, 0.2947], ["O", "2i", 0.0407, 0.8798, 0.9234], ["O", "2i", 0.0481, 0.1778, 0.6968], ["O", "2i", 0.0951, 0.6245, 0.202], ["O", "2i", 0.1473, 0.3244, 0.0018], ["O", "2i", 0.1984, 0.6012, 0.8971], ["O", "2i", 0.2336, 0.9727, 0.445], ["O", "2i", 0.306, 0.9612, 0.1957], ["O", "2i", 0.3249, 0.0637, 0.8903], ["O", "2i", 0.3535, 0.923, 0.6638], ["O", "2i", 0.3686, 0.1837, 0.2474], ["O", "2i", 0.4354, 0.6787, 0.0123]], "relaxed_in": "r²SCAN+rVV10", "starting_structure": "a measured one from the Crystallography Open Database"}, "ground_state": {"method": "r²SCAN+rVV10", "program": "our DFT code", "energy_above_hull_meV_per_atom": 146, "magnetic_order": "none"}, "notes_on_the_results": {"notes": ["The perfect supercell's relaxation ran out of time or didn't settle."]}, "run_times": {"this_calculation": ["Our DFT code, r²SCAN single point, 2 runs (74 atoms): 13 s (18 k-points) and 27 s (60 k-points) on 16 vCPUs (AMD EPYC).", "Our DFT code, r²SCAN single point with band energies, 3 runs (74 atoms): from 17 s (36 k-points, bands at 4 k-points) to 49 s (18 k-points, bands at 96 k-points) on 16 vCPUs (AMD EPYC), summing to 90 s.", "Our DFT code, HSE06 single point with band energies (74 atoms, 18 k-points, bands at 2 k-points): 6.0 min on 32 vCPUs (Intel Xeon).", "Our DFT code, r²SCAN DFPT Γ-point phonons, permittivity and Born charges with their ground state (74 atoms, 36 k-points, further k-points of its own for the field's response): 8.7 min on 16 vCPUs (AMD EPYC)."]}}